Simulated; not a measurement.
{"formula": "NiPt5Zn6", "space_group": "P2/m", "property": "electric field gradients and quadrupole couplings", "method": {"name": "r²SCAN", "program": "our DFT code", "known_error": "These runs use's own PAW data, which differ from the ground state's."}, "notes": ["The gradients are for atoms at rest. Vzz is the tensor's principal value of largest size. A coupling is the size of eQVzz/h, for the isotope's tabulated quadrupole moment Q (Stone, IAEA, INDC(NDS)-0833, 2021). A site's number counts its element's sites in the structure's order.", "Spin–orbit coupling is left out, which can move the gradients at and beside Pt. In our tests it moved some heavy elements' by next to nothing, and Bi's in Bi₂Se₃ by over half."], "caution": "Some of these results are doubtful; see the notes after them.", "values": {"sites": {"Ni": {"Vzz_1e21_V_per_m2": 2.41, "asymmetry": 0.28, "isotope": "61Ni", "quadrupole_coupling_size_MHz": 9.44, "highest_NQR_line_MHz": 4.78}, "Pt1": {"Vzz_1e21_V_per_m2": 17.7, "asymmetry": 0.58, "Vzz_axis": "at 50° to its shortest bond (to Zn)"}, "Pt2": {"Vzz_1e21_V_per_m2": 16.2, "asymmetry": 0.42, "Vzz_axis": "at 47° to its shortest bond (to Zn)"}, "Pt3": {"Vzz_1e21_V_per_m2": 19.9, "asymmetry": 0.03, "Vzz_axis": "at 49° to its shortest bond (to Zn)"}, "Zn1": {"Vzz_1e21_V_per_m2": -2.69, "asymmetry": 0.17, "isotope": "67Zn", "quadrupole_coupling_size_MHz": 7.95, "highest_NQR_line_MHz": 2.37}, "Zn2": {"Vzz_1e21_V_per_m2": -2.25, "asymmetry": 0.52, "isotope": "67Zn", "quadrupole_coupling_size_MHz": 6.63, "highest_NQR_line_MHz": 1.9}}}, "structure": {"cell": {"a": 4.456, "b": 5.663, "c": 6.619, "beta": 98.04}, "sites": [["Ni", "1a", 0, 0, 0], ["Pt", "1b", 0, 0.5, 0], ["Pt", "2m", 0.3231, 0, 0.6719], ["Pt", "2n", 0.327, 0.5, 0.6653], ["Zn", "2j", 0.5, 0.2446, 0], ["Zn", "4o", 0.1722, 0.2459, 0.3276]], "relaxed_in": "r²SCAN", "starting_structure": "a calculated one from the Alexandria database"}, "ground_state": {"method": "r²SCAN", "program": "our DFT code", "energy_above_hull_meV_per_atom": 8, "magnetic_order": "none"}, "notes_on_the_results": {"notes": ["By Löwdin's projections in our DFT code, Pt1's d orbitals hold 9.34 electrons, and dxy + dx²−y² − (dxz + dyz)/2 − dz² is −0.04, with z along the axis of Vzz; Pt2's d orbitals hold 9.32 electrons, and dxy + dx²−y² − (dxz + dyz)/2 − dz² is −0.04, with z along the axis of Vzz; Pt3's d orbitals hold 9.31 electrons, and dxy + dx²−y² − (dxz + dyz)/2 − dz² is −0.07, with z along the axis of Vzz. These counts move charge from anions to cations, so they compare only between sites with like neighbours, and to about 0.03 electron. A positive imbalance makes Vzz more positive, but uneven p orbitals, which aren't counted, often outweigh it.", "The gradient at Pt1, Pt2 and Pt3 is what is left of large parts that cancel.", "The gradient at Ni is less sure than the known error says. In our repeats of gradients over 0.3 × 10²¹ V/m² that passed our other checks, our DFT code's and VASP's sizes differed by over a quarter at 17 of 48 sites of Ni, against 4% of the sites of most other elements.", "At Ni, Zn1 and Zn2, a coarser mesh of k-points may change the gradient by up to a quarter, or by 0.04 × 10²¹ V/m² where it is small.", "We haven't compared a gradient at Pt1, Pt2 and Pt3 with measurement, so the known error doesn't cover it."]}, "run_times": {"this_property": ["Our DFT code, r²SCAN single point with electric field gradients (12 atoms, 1,120 k-points): 57 s on 16 vCPUs (Intel Xeon).", "Our DFT code, r²SCAN single point with electric field gradients on a coarser k-mesh as a check (12 atoms, 528 k-points): 47 s on 4 vCPUs (Intel Xeon).", "Our DFT code, r²SCAN single point (12 atoms, 528 k-points): 34 s on 16 vCPUs (AMD EPYC).", "Together these used 27 vCPU-minutes."]}}